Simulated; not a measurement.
{"material": "amorphous Si₇₀Zn₂₄Al₆ oxide", "nominal_atomic_percent": {"Al": 2.2, "O": 63.37, "Si": 25.64, "Zn": 8.79}, "how_its_cells_were_made": "The learned potential PET-MAD-S 1.6 cooled 6 melts of about 101 atoms (starting temperature 3900 to 4200 K) at 85 to 93 K/ps, with its pressure corrected to DFT's, to 45% of their starting temperature, and then to 300 K in a few ps. VASP, in r²SCAN+rVV10 without spin, then relaxed each glass's atoms and volume at 0 K. Springs kept the hot anions from pairing. So fast a quench leaves more disorder than a real glass has, and the composition may really crystallise or unmix.", "cell": "Number 6 of 6. One cell's values scatter about the glass's.", "atoms_in_the_cell": {"Al": 2, "O": 64, "Si": 26, "Zn": 9}, "structure": {"method": "A learned potential's quench, last relaxed in r²SCAN+rVV10 by our DFT code.", "cubic_cell_side_angstrom": 11.152, "positions_angstrom": {"Al": [[1.79, 7.12, 7.44], [3.54, 2.94, 1.07]], "O": [[3.09, 3.2, 2.72], [5.06, 6.43, 5.08], [6.43, 4.33, 2.89], [6.52, 6.68, 7.28], [5.91, 9.38, 6.64], [0.78, 7.97, 3.89], [5.98, 8.19, 3.34], [7.93, 9.56, 2.14], [8.66, 10.3, 10.81], [1.32, 5.38, 7.2], [4.87, 2.99, 4.62], [2.99, 7.05, 8.62], [6.84, 0.92, 0.36], [2.44, 0.08, 6.94], [9.71, 7.18, 5.77], [8.68, 1.65, 9.77], [10.84, 9.39, 2.06], [9.07, 4.86, 4.66], [4.57, 4.8, 7.1], [8.91, 4.15, 10.59], [1.07, 8.47, 10.59], [10.73, 2.3, 0.13], [1.79, 10.21, 4.51], [9.19, 7.77, 0.54], [0.3, 3.27, 6.21], [3.93, 2.27, 8.2], [6.09, 1.66, 2.68], [2.07, 2.83, 0.19], [3.4, 8.12, 3.77], [0.56, 6.87, 1.51], [6.1, 0.88, 6.22], [10.71, 1.0, 7.19], [8.88, 5.48, 7.97], [6.72, 10.49, 4.3], [8.68, 8.19, 7.87], [6.84, 4.56, 5.95], [4.25, 1.36, 0.78], [4.8, 4.12, 0.8], [8.56, 10.93, 6.5], [1.32, 0.64, 10.02], [2.48, 6.24, 11.07], [5.46, 10.43, 1.95], [10.5, 3.2, 8.7], [9.79, 6.92, 3.18], [2.19, 8.04, 6.08], [4.58, 6.16, 2.51], [7.45, 6.53, 9.68], [8.9, 2.93, 6.61], [0.09, 7.46, 7.92], [2.58, 1.55, 4.71], [2.57, 4.12, 5.16], [6.75, 8.56, 0.03], [4.9, 6.91, 10.31], [3.78, 4.63, 9.5], [6.11, 3.36, 8.7], [7.58, 2.66, 4.45], [10.71, 9.55, 6.54], [0.96, 0.5, 1.41], [6.68, 6.0, 0.9], [0.36, 5.47, 4.74], [4.2, 10.64, 4.99], [11.12, 5.96, 10.32], [6.82, 0.03, 9.02], [10.22, 0.33, 4.61]], "Si": [[1.18, 4.57, 5.8], [6.14, 2.93, 3.63], [10.14, 8.13, 6.99], [11.0, 7.86, 2.55], [10.39, 2.57, 7.18], [10.05, 6.14, 4.57], [2.75, 0.11, 5.4], [2.07, 8.56, 4.59], [6.38, 7.04, 10.85], [8.23, 9.02, 0.62], [7.89, 6.75, 8.11], [1.07, 1.59, 0.17], [5.59, 0.8, 1.39], [5.65, 10.58, 5.65], [8.16, 3.83, 5.47], [3.26, 2.96, 4.26], [6.51, 9.64, 2.9], [4.73, 7.23, 3.71], [5.57, 5.12, 1.75], [10.13, 11.02, 6.15], [9.74, 2.81, 10.16], [4.54, 3.77, 8.38], [1.03, 6.96, 11.1], [5.69, 5.65, 6.32], [7.75, 0.41, 10.29], [3.52, 6.2, 9.85]], "Zn": [[5.79, 1.41, 8.03], [9.38, 5.99, 0.03], [0.79, 10.02, 0.35], [7.87, 0.81, 5.04], [7.39, 9.9, 7.67], [2.4, 1.01, 8.54], [7.61, 4.3, 9.19], [10.86, 5.47, 8.49], [0.21, 10.95, 3.14]]}}, "density": {"method": "The volume that VASP's r²SCAN+rVV10 gave after the learned potential's quench.", "known_error": "It was 4% from the measured density (root mean square) in 45 oxide glasses and dense films.", "g_per_cm3": 2.87}, "thermal_conductivity": {"method": "Calculated by the harmonic theory of Allen and Feldman, in r²SCAN+rVV10 without spin, by our plane-wave PAW DFT code. That relaxed the cell's atoms again at its volume, to 0.003 eV/Å, and found its force constants by perturbation theory, at 500 eV and Γ. They were interpolated to 4×4×4 wavevectors, with the long-ranged forces of the Born charges. A mode's diffusivity sums its couplings to the others by the heat flux, and we gave that sum's delta function a Gaussian's standard deviation of 1.4 meV, which is four spacings of the lower half of the modes. The modes have Bose–Einstein statistics, and the structure is frozen at every temperature. Anharmonicity, the long free paths of sound waves, any electrons' heat and a film's interfaces are left out.", "known_error": "It usually reads low, and it failed its check on films. For about 55 bulk oxide glasses at room temperature, it gave a median 0.8 of the measured value, and 0.65 to 1.1 for eight in ten. About a quarter of those were measured as diffusivities, which we multiplied by our own heat capacities. For 19 oxide and nitride films the median was 0.8 too, but that range was 0.5 to 1.6, and it predicted the changes between one laboratory's films no better than assuming none. In–Zn and In–Ga–Zn oxides read 0.45 to 0.75, and no oxide of Hf or Zr could be checked. Other temperatures are nearly unchecked, and the cold values can be much lower still, as Si₃N₄'s was at 100 K.", "at_300_k_w_per_m_k": 0.798, "along_x_y_and_z_at_300_k_w_per_m_k": [0.755, 0.871, 0.768], "by_temperature_w_per_m_k": {"100 K": 0.412, "150 K": 0.562, "200 K": 0.666, "250 K": 0.741, "300 K": 0.798, "400 K": 0.875, "500 K": 0.923, "600 K": 0.954}}, "dielectric_response": {"method": "Perturbation theory in r²SCAN+rVV10 by our DFT code, on a shifted 2×2×2 mesh, with the ions' part from the harmonic modes at Γ. One soft mode can dominate that part in a cell.", "known_error": "These weren't themselves checked against measurements. In 356 oxide cells both constants were a median 2% above those of a method in VASP, whose static constant erred by about 25% against measured oxides. That one was 1.6 to 1.8 times too high for five of nine films with much La or Zr, and only 0.4 to 0.6 of the four highest measured constants, those of Nb₂O₅, SrTa₂O₆, LaLuO₃ and a bismuth borate.", "electronic_dielectric_constant": 2.45, "static_dielectric_constant": 5.87, "mean_born_charges_e": {"Al": 2.7, "O": -1.68, "Si": 3.23, "Zn": 2.01}}, "run_times": ["r²SCAN+rVV10 relaxation, perturbation theory with a field and Allen–Feldman sums in our DFT code (101 atoms): 482 s on 16 vCPUs (AMD EPYC)."]}